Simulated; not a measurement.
{"formula": "Sc6ZnBi2", "space_group": "P-62m", "property": "a calculation that gave no result", "of": {"calculation": "magnetocrystalline anisotropy", "settings": {"functional": "r2SCAN", "self-consistent": false}}, "method": {"name": "magnetocrystalline anisotropy, for the crystal as relaxed in r²SCAN", "program": "dft"}, "notes": ["The remaining notes are on the crystal's structure and ground state.", "r²SCAN can give a metal moments that are too large, or that the real one lacks, and can choose the wrong order."], "structure": {"cell": {"a": 7.714, "c": 4.153}, "sites": [["Sc", "3f", 0.3992, 0, 0], ["Sc", "3g", 0.7646, 0, 0.5], ["Zn", "1a", 0, 0, 0], ["Bi", "2d", "1/3", "2/3", 0.5]], "relaxed_in": "r²SCAN", "starting_structure": "a calculated one from the Alexandria database"}, "ground_state": {"method": "r²SCAN", "program": "dft", "energy_above_hull_meV_per_atom": 13, "magnetic_order": "ferromagnetic"}, "notes_on_the_results": {"notes": ["The anisotropy is not settled, since the spins' response to spin–orbit coupling could not be solved."]}, "run_times": {"this_calculation": ["r²SCAN single point with force-theorem magnetic anisotropy, stopped by an error (9 atoms, 225 k-points, spin-polarised): 37 s on 16 vCPUs (AMD EPYC)."]}}